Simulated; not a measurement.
{"formula": "AgB4O6F", "space_group": "C2", "property": "surface energy and band edges", "of": {"face": "(0 0 1)", "termination": "F, with B at 1.39 Å beneath it as cut"}, "method": {"name": "r²SCAN on a slab, with HSE06 for the band edges that are marked so", "program": "dft", "known_error": "In our tests on ten faces, ionisation energies were on average 0.4 eV off in HSE06 and 0.8 in r²SCAN, and up to 1.1 and 1.7 too low (MgO), and seven faces' affinities 0.3 and 0.4 eV off on average, and up to 0.9 and 1.2; the surface energy is untested."}, "notes": ["Layers, chains or molecules can stay where the learned potential left them, with forces under the limit, so the outer atoms' moves are unsure.", "The cut breaks 5.3 Ag–F (2.54 Å) bonds per nm², for the two new faces together.", "The slab is bare and stoichiometric. A learned potential (PET-OMat) chose its cut and starting positions, from which r²SCAN relaxed it, with its middle held. A reconstruction may have been missed.", "The remaining notes are on the crystal's structure and ground state.", "r²SCAN puts Cu's and Ag's filled d levels too high, so such a compound's gap is typically 0.8 to 1.5 eV too narrow, and can close."], "caution": "Some of these results are doubtful; see the notes after them.", "values": {"surface_energy_J_per_m2": 0.11, "ionisation_energy_eV": 7.61, "electron_affinity_eV": 3.6, "ionisation_energy_hse06_eV": 8.7, "electron_affinity_hse06_eV": 3.19, "gap_at_face_eV": 4.01, "tensile_surface_stress_averaged_over_directions_N_per_m": -0.1, "outer_atoms_move_out_from_slab_middle_A": {"F": -0.06}}, "structure": {"cell": {"a": 11.402, "b": 6.558, "c": 7.847, "beta": 109.31}, "sites": [["Ag", "4c", 0.1473, 0, 0.2229], ["B", "4c", 0.0604, 0.3124, 0.8246], ["B", "4c", 0.0968, 0.6654, 0.7868], ["B", "4c", 0.12, 0.5416, 0.2919], ["B", "4c", 0.1935, 0.0142, 0.8103], ["O", "4c", 0.0259, 0.7049, 0.2621], ["O", "4c", 0.0622, 0.3484, 0.2103], ["O", "4c", 0.0995, 0.1132, 0.8526], ["O", "4c", 0.1419, 0.468, 0.8283], ["O", "4c", 0.1873, 0.8058, 0.7982], ["O", "4c", 0.2127, 0.617, 0.2182], ["F", "4c", 0.1742, 0.5094, 0.4796]], "relaxed_in": "r²SCAN", "starting_structure": "a guess, made by putting other elements into another crystal's structure, and relaxing or resizing it with learned potentials", "slab": {"atoms": 72, "thickness_A": 22.2, "surface_cell": {"a": 6.56, "b": 6.58, "gamma": 119.9}}}, "ground_state": {"method": "r²SCAN", "program": "dft", "energy_above_hull_meV_per_atom": 1, "magnetic_order": "none"}, "notes_on_the_results": {"notes": ["The face is weakly bound and r²SCAN lacks long-range dispersion forces, so its surface energy may be too low.", "Another cut of this face gives 0.092 J/m²."]}, "run_times": {"this_property": ["The learned potential PET-OMat, first guess at the structure, which DFT may not use (24 atoms): 17 s on 4 vCPUs (Intel Xeon).", "The learned potential PET-OMat, screening and relaxations of candidate slabs (at most 128 atoms, 12 faces): 13 min on 16 vCPUs (AMD EPYC).", "r²SCAN relaxation in a fixed cell, 4 runs (9 k-points, cell with vacuum): from 25 s (48 atoms, 8 steps) to 46 s (48 atoms, 15 steps) on 16 vCPUs (AMD EPYC), summing to 2.4 min.", "r²SCAN single point, 4 runs (16 k-points, cell with vacuum): from 17 s (48 atoms) to 27 s (72 atoms) on 16 vCPUs (AMD EPYC), summing to 82 s.", "r²SCAN single point, 3 runs: from 16 s to 21 s (both of those: 48 atoms, 4 k-points, cell with vacuum) on 4 vCPUs (AMD EPYC), summing to 58 s.", "r²SCAN single point with band energies, 2 runs (72 atoms, 16 k-points, bands at 13 k-points, cell with vacuum): 37 to 39 s each on 16 vCPUs (AMD EPYC).", "r²SCAN single point with band energies, 2 runs (24 atoms, bands at 1 k-point): 15 s (3×3×3 k-mesh) and 18 s (30 k-points) on 4 vCPUs (AMD EPYC).", "HSE06 single point with band energies (24 atoms, 3×3×3 k-mesh, bands at 2 k-points): 21 s on 16 vCPUs (AMD EPYC).", "HSE06 single point, 2 runs (48 atoms, 4 k-points, cell with vacuum): 28 to 30 s each on 16 vCPUs (AMD EPYC).", "Together these used 5.3 vCPU-hours.", "These runs were for 2 cuts of its faces together."]}}